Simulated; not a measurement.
{"formula": "CdAl4Sb4S", "space_group": "R3m", "property": "point defect", "of": {"defect": "C on Sb's site", "site": ["Sb", "3a", 0, 0, 0.744]}, "method": {"name": "DD-RSH-CAM supercell at one k-point, with the atoms held where r²SCAN+rVV10 left them after a search in PBEsol, and corrected for its size", "program": "VASP 6.6.1, with our DFT code for the band gap and the permittivities, and pydefect 0.10.1 for the correction", "known_error": "Four deep acceptors' levels were 0.4 to 1.2 eV deeper than measured."}, "notes": ["Only the nearest neighbours are listed, so longer bonds may be left out.", "A shallow level's depth isn't the hybrid's own, since the model takes its mass and permittivity from the study in r²SCAN.", "The remaining notes are on the crystal's structure and ground state.", "Without spin–orbit coupling, a narrow gap in r²SCAN+rVV10 of a compound of Sb, Te, Hg or Tl can be too wide as well as too narrow.", "With spin–orbit coupling a gap in r²SCAN+rVV10 is usually too narrow, so it needn't be nearer the real one than the gap without."], "caution": "Some of these results are doubtful; see the notes after them.", "values": {"host_band_gap_eV": 1.46, "stable_charges": [0, -1], "transition_levels": [{"charges": "0/-1", "above_valence_band_eV": 0.05, "below_conduction_band_eV": 1.4, "kind": "shallow acceptor"}]}, "structure": {"cell": {"a": 4.325, "c": 52.529}, "sites": [["Cd", "3a", 0, 0, 0], ["Al", "3a", 0, 0, 0.1961], ["Al", "3a", 0, 0, 0.3936], ["Al", "3a", 0, 0, 0.5973], ["Al", "3a", 0, 0, 0.7948], ["Sb", "3a", 0, 0, 0.1452], ["Sb", "3a", 0, 0, 0.5465], ["Sb", "3a", 0, 0, 0.744], ["Sb", "3a", 0, 0, 0.9475], ["S", "3a", 0, 0, 0.3504]], "relaxed_in": "r²SCAN+rVV10", "starting_structure": "a calculated one, made by putting other elements into a structure from the Materials Project or the Crystallography Open Database and relaxing it with the learned potential PET-OMat"}, "ground_state": {"method": "r²SCAN+rVV10", "program": "our DFT code", "energy_above_hull_meV_per_atom": 16, "magnetic_order": "none"}, "notes_on_the_results": {"notes": ["Charges from +1 to −1 were calculated, in a supercell of 70 atoms whose images lie 11.4 Å apart. There, at one mean-value k-point, away from Γ, VASP relaxed twelve defect structures with PBEsol, and then, with r²SCAN+rVV10, the best at each charge that the defect held. A relaxation stops, often at its first step in the second functional, once it is predicted to gain under 4 meV more in the first or 8 meV in the second, and that gain is counted. One that runs out of steps may have up to 50 meV left. The size correction (after Kumagai and Oba) uses a static permittivity of 11.3. Of three sites it is on the one that is lowest at a charge of −1, by 0.09 and 0.57 eV in PBEsol. Its other charges were started only there, and on another site its levels may differ. Of the four sites that Sb has, only three were calculated.", "VASP then ran DD-RSH-CAM on two of the defect's structures and on the perfect cell, with the atoms held. Those are the states that were stable in r²SCAN or might become so, and the hybrid hasn't tested any other charge. The valence-band top is the perfect cell's highest level, moved by r²SCAN's step from its k-point to the true top, and the gap of 1.5 eV is DD-RSH-CAM's by our DFT code. These values leave out spin–orbit coupling, which narrows the ground state's gap by 0.20 eV. DD-RSH-CAM's share of exact exchange falls from 100% at short range to 11% at long range, which is the inverse of the crystal's electronic permittivity, and is half way between at 0.4 Å.", "As the Fermi level rises through the gap, the defect's charge goes from 0 to −1. (0/−1) is shallow: no deeper state of its hole was found, and a hydrogen-like model with a calculated band mass of 0.48 free-electron masses binds it by roughly 0.051 eV. No positive state was found to be stable in the gap.", "Counting from the valence-band top, the study from r²SCAN+rVV10's energies, in HSE06's gap of 1.3 eV, has (0/−1) shallow, about 0.051 eV from the valence-band top by a hydrogen-like model.", "At a charge of −1, it has 4 Al at 2.04 Å, where Sb had 4 Al at 2.66 Å.", "In DD-RSH-CAM some of the charge is in a band at a charge of 0, so that state is left out.", "These further numbers aren't settled. A state at a charge of 0 isn't counted, since some of the charge is in a band. If it is counted, then by DD-RSH-CAM's own states, at 0 and −1, (0/−1) lies 0.11 eV above the valence-band top. The energy of so spread a hole depends on the cell. At its one k-point, the perfect crystal's highest filled level lies 0.23 eV below the valence-band top, and the hole gains up to 0.16 eV by exchange with itself."]}, "run_times": {"this_property": ["Our DFT code, r²SCAN DFPT permittivity and Born charges with their ground state (10 atoms, 100 k-points, 200-point k-mesh for the density and further k-points of its own for the field's response): 58 s on 16 vCPUs (AMD EPYC).", "Our DFT code, RPA@r²SCAN dielectric matrix at one q-point with its ground state (10 atoms, 4 k-points, 1,183 empty bands, 150 eV screening cutoff): 23 s on 16 vCPUs (Intel Xeon).", "Our DFT code, DD-RSH-CAM single point (10 atoms, 64 k-points): 63 s on 16 vCPUs (Intel Xeon).", "Our DFT code, r²SCAN single point, 2 runs (10 atoms): 10 s (49 k-points) and 15 s (169 k-points) on 4 vCPUs (AMD EPYC).", "Our DFT code, r²SCAN single point with band energies, 2 runs (10 atoms, 49 k-points): 8 s (bands at 3 k-points) and 13 s (bands at 28 k-points) on 4 vCPUs (AMD EPYC).", "Our DFT code, HSE06 single point (10 atoms, 64 k-points): 55 s on 16 vCPUs (Intel Xeon).", "Our DFT code, r²SCAN single point with band energies (10 atoms, 100 k-points, bands at 4 k-points): 16 s on 4 vCPUs (Intel Xeon Platinum 8124M).", "Our DFT code, r²SCAN DFPT Γ-point phonons, permittivity and Born charges with their ground state (10 atoms, 100 k-points, 200-point k-mesh for the density and further k-points of its own for the field's response): 5.7 min on 4 vCPUs (Intel Xeon 6975P-C).", "pydefect, finite-size charge corrections, 12 runs: 1 to 4 s each on 4 vCPUs, summing to 41 s.", "Its runs, timed or not, include those on the perfect crystal, and the semilocal search for the defect's structures."]}}